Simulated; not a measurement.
{"formula": "Rb2NpO4(O2)", "space_group": "Immm", "property": "relaxed structure and formation energy", "method": {"name": "r²SCAN", "program": "dft", "known_error": "On compounds of Pa to Cm in our tests, with or without rVV10, it missed over 50 measured formation enthalpies by 0.07 to 0.08 eV per atom and 147 volumes by 2.2% on average."}, "notes": ["A learned potential took the relaxation's first steps, and DFT finished it. No distortion of lower symmetry was looked for, except any that an order of spins or orbitals brings, so the crystal may be unstable against one.", "The values with spin–orbit coupling rest on a further run, with no atom moved and the spins started along c. All the others leave it out. With Pa to Cm we haven't tested the coupling's effect on the formation energy against measurement, and it can differ much between functionals and between programs.", "The hull is built from a list of measured and predicted phases of these elements, in the same method. Most of those were relaxed by a learned potential and then loosely by DFT, which in a few left the potential's cell as it was.", "In our tests the cohesive energies of Th to Cm missed by up to 1 eV per atom.", "A label such as O1 counts that element's sites, in the structure's order.", "The formation energy is relative to bcc Rb, α-Np and O₂ molecules.", "Our list of phases has no other structure of this formula, so none was compared.", "Neptunium has no stable isotope, so this crystal is radioactive.", "Its gap is called direct or indirect in the zone of the magnetic cell, which is twice as large as the crystal's primitive cell and folds its bands.", "Where the moments lie on non-metals, the gap in r²SCAN can be far narrower than a hybrid functional's.", "With spin–orbit coupling a gap in r²SCAN is usually too narrow, so it needn't be nearer the real one than the gap without.", "r²SCAN can choose the wrong magnetic order, or give one to a crystal that really has none."], "structure": {"cell": {"a": 4.961, "b": 5.992, "c": 11.702}, "sites": [["Rb", "4i", 0, 0, 0.3348], ["Np", "2a", 0, 0, 0], ["O", "4h", 0, 0.3892, 0.5], ["O", "8l", 0, 0.2142, 0.1171]], "relaxed_in": "r²SCAN", "before_relaxation": {"source": "a calculated one from the Alexandria database", "space_group": "Immm", "cell": {"a": 4.988, "b": 6.152, "c": 11.902}, "sites": [["Rb", "4i", 0, 0, 0.3324], ["Np", "2a", 0, 0, 0], ["O", "4h", 0, 0.3902, 0.5], ["O", "8l", 0, 0.2121, 0.1166]]}}, "values": {"formation_energy_eV_per_atom": -2.015, "energy_above_hull_meV_per_atom": 97, "cohesive_energy_eV_per_atom": 4.56, "band_gap_eV": 0.89, "gap_is_direct": true, "least_direct_gap_eV": 0.89, "density_g_per_cm3": 4.81, "volume_Å3_per_atom": 19.33, "magnetic_order": "antiferromagnetic", "kind_of_order_is_decided_in_this_method": true, "net_moment_μB_per_formula_unit": 0.0, "formation_energy_with_spin_orbit_eV_per_atom": -2.038, "band_gap_with_spin_orbit_eV": 0.74, "dimensions_of_bonding": 3, "is_polar": false, "nearest_neighbours_Å": {"O–O": 1.33, "Np–O": 1.88, "Rb–O": 2.85}, "neighbours": {"Rb": "8 O (2 at 2.85, 2 at 3.03 and 4 at 3.07 Å)", "Np": "8 O (4 at 1.88 and 4 at 2.57 Å)", "O1": "1 O at 1.33 Å, 2 Np at 2.57 Å and 2 Rb at 3.03 Å", "O2": "1 Np at 1.88 Å and 3 Rb (1 at 2.85 and 2 at 3.07 Å)"}, "shortest_distances_of_other_pairs_Å": {"Rb–Rb": 3.87, "Rb–Np": 3.92}, "lowest_mixture_of_other_formulas": [{"formula": "Rb2NpO4", "space_group": "I4/mmm", "share_of_atoms": 0.778, "formation_energy_eV_per_atom": -2.708, "structure_is_from": "the Materials Project"}, {"formula": "O2", "space_group": "C2/m", "share_of_atoms": 0.222, "formation_energy_eV_per_atom": -0.028, "structure_is_from": "the Materials Project"}], "energy_above_that_mixture_meV_per_atom": 97}, "notes_on_the_results": {"notes": ["Through its 8 O, Np shares edges with 2 Np. That count leaves out Rb."]}, "run_times": {"relaxation_and_ground_state": ["The learned potential PET-OMat, first guess at the structure, which DFT may not use (9 atoms): 10 s on 4 vCPUs (Intel Xeon).", "r²SCAN single point, 8 runs: from 14 s (9 atoms, 75 k-points, spin-polarised, light settings) to 47 s (18 atoms, 48 k-points, spin-polarised, light settings) on 4 vCPUs (Intel Xeon), summing to 3.7 min.", "r²SCAN single point, 5 runs (spin-polarised): from 10 s (18 atoms, 64 k-points, light settings) to 51 s (18 atoms, 128 k-points) on 16 vCPUs (Intel Xeon), summing to 1.9 min.", "r²SCAN relaxation (9 atoms, 120 k-points, spin-polarised, 6 steps): 33 s on 16 vCPUs (Intel Xeon).", "r²SCAN single point with band energies, 3 runs (18 atoms, spin-polarised): from 20 s (45 k-points, bands at 13 k-points) to 69 s (128 k-points, bands at 40 k-points) on 16 vCPUs (Intel Xeon), summing to 2.5 min.", "r²SCAN+SOC single point with band energies, 2 runs (18 atoms, 45 k-points): 2.5 min (bands at 13 k-points) and 9.7 min (with a search for the band edges over many further k-points) on 16 vCPUs (Intel Xeon).", "Together these used 4.8 vCPU-hours."]}}